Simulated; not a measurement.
{"formula": "Rb2Mg5Pb3", "space_group": "I4/mmm", "property": "plasma frequency and Fermi velocity", "method": {"name": "r²SCAN", "program": "The DFT code and BoltzTraP2 26.3.1", "known_error": "In our tests on 28 metals, its plasma frequencies missed the measured ones by 13% in the median and were mostly too high, most of all in the magnets Fe and FeSn, at 1.7 and 2.6 times the measured."}, "notes": ["BoltzTraP2 interpolated the bands from 8514 irreducible k-points. The sums over the Fermi surface are at 300 K, without spin–orbit coupling. The plasma frequency is Drude's, unscreened. All electrons are taken to have one mean free path λ, which isn't calculated. Correlations that make electrons heavier are left out."], "values": {"plasma_frequency_eV": 2.01, "rms_fermi_velocity_1e5_m_per_s": 3.47, "resistivity_times_mean_free_path_1e-16_ohm_m2": 46.5, "lowest_plasma_frequency_eV": 0.53, "highest_plasma_frequency_eV": 2.44, "resistivity_times_mean_free_path_along_best_axis_1e-16_ohm_m2": 31.9, "resistivity_times_mean_free_path_along_worst_axis_1e-16_ohm_m2": 540}, "structure": {"cell": {"a": 5.083, "c": 24.177}, "sites": [["Rb", "4e", 0, 0, 0.3027], ["Mg", "2a", 0, 0, 0], ["Mg", "8g", 0, 0.5, 0.0759], ["Pb", "2b", 0, 0, 0.5], ["Pb", "4e", 0, 0, 0.1378]], "relaxed_in": "r²SCAN", "starting_structure": "a calculated one, made by putting other elements into a structure from the Materials Project or the Crystallography Open Database and relaxing it with the learned potential PET-OMat"}, "ground_state": {"method": "r²SCAN", "program": "dft", "energy_above_hull_meV_per_atom": 0, "magnetic_order": "none"}, "notes_on_the_results": {"notes": ["The plasma frequency is 2.44 eV in the ab plane and 0.53 along c, with a root mean square of 2.01. On their own k-mesh, these sums have 0.40 states per eV and atom at the Fermi level.", "The resistivity times λ is 31.9 × 10⁻¹⁶ Ω m² in the ab plane and 540 along c, with a harmonic mean of 46.5.", "The remaining notes are on the crystal's structure and ground state.", "Spin–orbit coupling takes the ground state's density of states at the Fermi level from 0.38 to 0.25 per eV per atom."]}, "run_times": {"this_property": ["r²SCAN single point with band energies (10 atoms, 144 k-points, bands at 30 k-points): 19 s on 4 vCPUs (Intel Xeon).", "r²SCAN single point with band energies, 15 runs (10 atoms, 144 k-points): from 7 s (bands at 180 k-points) to 55 s (bands at 1,579 k-points) on 16 vCPUs, summing to 7.1 min.", "BoltzTraP2, band interpolation and Boltzmann transport, 6 runs (10 atoms, 5 bands): from 4 s (180 irreducible k-points) to 66 s (3,159 irreducible k-points) on 4 vCPUs, summing to 95 s.", "BoltzTraP2, band interpolation and Boltzmann transport (10 atoms, 5 bands, 8,514 irreducible k-points): 5.9 min on 32 vCPUs (AMD EPYC).", "Together these used 5.2 vCPU-hours."]}}